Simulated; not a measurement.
{"formula": "Lu2V2O7", "space_group": "Fd-3m", "property": "band gap", "method": {"name": "HSE06, without phonons or spin–orbit coupling", "program": "dft", "known_error": "In our tests on seven magnetic oxides of Ti or V, HSE06's gap was 0.9 to 2.2 eV wider than the measured one."}, "notes": ["The least direct gap is taken within one spin.", "HSE06 can hold up moments and open a false gap in a compound that is really a metal, as many with one d electron or a mixed valence are.", "The remaining notes are on the crystal's structure and ground state.", "r²SCAN+U can choose the wrong magnetic order, or give one to a crystal that really has none.", "A U can give moments to a compound with one d electron that really has none, as it does the metal SrVO₃, and VO₂, whose ions really pair."], "structure": {"origin_choice": 2, "cell": {"a": 9.905}, "sites": [["Lu", "16c", 0, 0, 0], ["V", "16d", 0.5, 0.5, 0.5], ["O", "8a", 0.125, 0.125, 0.125], ["O", "48f", 0.4178, 0.125, 0.125]], "relaxed_in": "r²SCAN+U (U = 1 eV on V)", "starting_structure": "a calculated one from the Materials Project"}, "values": {"band_gap_eV": 2.09, "gap_type": "indirect", "valence_top_at": "W", "conduction_bottom_at": "Γ", "least_direct_gap_eV": 2.48, "least_direct_gap_at": "Γ", "sizes_of_the_largest_moments_within_atomic_spheres_μB": {"V": 0.82}}, "measured": ["Measured: ordered moment 0.97 μB (powder, for V, 5 K, SQUID saturation moment per V).", "Measured: ordered moment 0.95 μB (powder, for V, 5 K, SQUID saturation moment per V)."], "ground_state": {"method": "r²SCAN+U", "program": "dft", "energy_above_hull_meV_per_atom": 35, "band_gap_eV": 0.55, "magnetic_order": "ferromagnetic"}, "notes_on_the_results": {"notes": ["Both edges belong to the majority spin."]}, "run_times": {"this_property": ["HSE06 single point with band energies (22 atoms, 3×3×3 k-mesh, bands at 2 k-points, spin-polarised): 2.1 min on 16 vCPUs (Intel Xeon)."]}}